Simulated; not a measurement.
{"material": "MoSeTe on PtSTe", "family": "stacked monolayers of transition-metal dichalcogenides", "design": {"first": "PtSTe", "second": "MoSeTe"}, "what": "The band offsets of one monolayer on another. The barrier for an electron is the second sheet's conduction edge less the first's, and for a hole the first's valence edge less the second's. Where a sheet's two faces are of different elements, the one named last faces the other sheet. A polar sheet's free structure may be given either way up. No sheet's stability was tested. Structures are Cartesian, in Å.", "method": "Each free sheet is relaxed in r²SCAN+rVV10 within its structure type, after a rough relaxation in PBEsol. Its band edges against the vacuum are HSE06's, with r²SCAN's shift by spin–orbit coupling. A slightly strained common cell, relaxed in r²SCAN+rVV10, adds the dipole that joining makes. It stands for a twisted or incommensurate stack, on which the spacing and binding depend. The sheets' mixing of states and screening of each other are left out, as are excitons, and an alloy is one ordered cell. All is in VASP, without spin polarisation.", "check_against_measurements": {"summary": "Five measured barriers for electrons, all between dichalcogenides of Mo, W or Pt, were missed by 0.07 eV on average, and the difference between two that share a sheet by 0.13 eV, against 0.29 for predicting no change. Three are differences of excitons' energies that neglect their binding, so are probably too small (Baranowski 2017, Catanzaro 2023, Zhao 2024), one is converted from a valence offset (Li 2021, with Goryca 2019's gaps), and the only one from tunnelling spectra was missed by 0.26 eV (Zhang 2025). No polar sheet, no sheet of Zr, Hf or Pd, and no gap or binding energy was checked.", "properties": {"barrier for electrons": {"bar": "missed, with only five measured junctions and four independent changes, where it asks for six of each (their error in a change was 0.13 eV, against 0.29 for predicting none)", "least_change_taken_as_resolved": "0.3 eV"}}, "failed": {"barrier for holes": "an error in a change of 1.12 eV, against a bar of 0.35 and 1.07 for predicting no change, mostly through three doubtful measurements among nine"}}, "caution": "Some of these results are doubtful; see the notes after them.", "first": {"name": "PtSTe", "formula": "PtTeS", "structure_type": "octahedra, like CdI₂", "edges_against_the_facing_vacuum_eV": {"r2SCAN": {"valence": -4.989, "conduction": -3.911}, "HSE06": {"valence": -5.158, "conduction": -3.717}, "HSE06_with_spin_orbit_shift": {"valence": -4.976, "conduction": -3.746}}, "edges_in_this_cell's_zone": ["Γ", "K"], "gap_eV": 1.23, "least_direct_gap_eV": 1.786, "vacuum_rise_from_far_to_facing_side_eV": -1.621, "before_relaxing": {"symbols": ["S", "Pt", "Te"], "cell": [[3.4463, 0.0, 0.0], [-1.72315, 2.984583, 0.0], [0.0, 0.0, 17.243592]], "positions": [[-0.0, 1.989722, 7.0], [0.0, 0.0, 8.359818], [1.72315, 0.994861, 10.243592]]}, "relaxed": {"symbols": ["S", "Pt", "Te"], "cell": [[3.755893, 0.0, 0.0], [-1.877947, 3.252699, 0.0], [0.0, 0.0, 16.6527]], "positions": [[-0.0, 2.168466, 7.0], [-0.0, 0.0, 8.208981], [1.877947, 1.084233, 9.6527]]}}, "second": {"name": "MoSeTe", "formula": "MoTeSe", "structure_type": "trigonal prisms, like MoS₂", "edges_against_the_facing_vacuum_eV": {"r2SCAN": {"valence": -4.926, "conduction": -3.547}, "HSE06": {"valence": -5.104, "conduction": -3.388}, "HSE06_with_spin_orbit_shift": {"valence": -4.988, "conduction": -3.395}}, "edges_in_this_cell's_zone": ["K", "K"], "gap_eV": 1.592, "least_direct_gap_eV": 1.592, "vacuum_rise_from_far_to_facing_side_eV": -0.82, "before_relaxing": {"symbols": ["Se", "Mo", "Te"], "cell": [[3.3536, 0.0, 0.0], [-1.6768, 2.904303, 0.0], [0.0, 0.0, 17.613473]], "positions": [[-0.0, 1.936202, 7.0], [0.0, 0.0, 8.674731], [-0.0, 1.936202, 10.613473]]}, "relaxed": {"symbols": ["Se", "Mo", "Te"], "cell": [[3.423682, 0.0, 0.0], [-1.711841, 2.964995, 0.0], [0.0, 0.0, 17.458476]], "positions": [[-0.0, 1.976664, 7.0], [-0.0, 0.0, 8.606471], [-0.0, 1.976664, 10.458476]]}}, "alignment": "type I, with both carriers lowest in PtSTe", "barriers_from_first_into_second_eV": {"electron": 0.272, "hole": 0.091}, "stack": {"principal_strains": [[0.0169, 0.0169], [-0.0161, -0.0161]], "spacing_A": 3.932, "rigid_binding_meV_per_A2": 15.69, "rise_of_second_sheet_by_the_dipole_eV": -0.079, "before_relaxing": {"symbols": ["S", "Pt", "Te", "S", "Pt", "Te", "S", "Pt", "Te", "S", "Pt", "Te", "S", "Pt", "Te", "S", "Pt", "Te", "S", "Pt", "Te", "Se", "Mo", "Te", "Se", "Mo", "Te", "Se", "Mo", "Te", "Se", "Mo", "Te", "Se", "Mo", "Te", "Se", "Mo", "Te", "Se", "Mo", "Te", "Se", "Mo", "Te", "Se", "Mo", "Te"], "cell": [[10.105481, 0.0, 0.0], [-5.052739, 8.751604, 0.0], [0.0, 0.0, 23.693176]], "positions": [[4.33092, 0.833486, 7.0], [6.496381, 1.250229, 8.208981], [5.052741, 2.917202, 9.6527], [3.609101, 4.584174, 7.0], [5.774561, 5.000916, 8.208981], [4.330921, 6.667889, 9.6527], [0.72182, 2.083715, 7.0], [2.887281, 2.500458, 8.208981], [1.443641, 4.167431, 9.6527], [2.887282, 8.334861, 7.0], [0.0, 0.0, 8.208981], [8.661841, 1.666973, 9.6527], [1e-06, 5.834403, 7.0], [2.165461, 6.251145, 8.208981], [0.721821, 7.918118, 9.6527], [7.218201, 3.333945, 7.0], [-0.721819, 3.750687, 8.208981], [-2.165459, 5.41766, 9.6527], [-3.609099, 7.084632, 7.0], [-1.443639, 7.501374, 8.208981], [2.16546, 0.416744, 9.6527], [-1.374245, 5.032002, 16.693176], [-3.058493, 6.004402, 15.086705], [-1.374245, 5.032002, 13.2347], [1.994248, 5.032002, 16.693176], [0.310001, 6.004402, 15.086705], [1.994248, 5.032002, 13.2347], [5.362742, 5.032002, 16.693176], [3.678495, 6.004402, 15.086705], [5.362742, 5.032002, 13.2347], [0.310001, 2.1148, 16.693176], [-1.374246, 3.087201, 15.086705], [0.310001, 2.1148, 13.2347], [3.678495, 2.1148, 16.693176], [1.994247, 3.087201, 15.086705], [3.678495, 2.1148, 13.2347], [7.046988, 2.1148, 16.693176], [5.362741, 3.087201, 15.086705], [7.046988, 2.1148, 13.2347], [-3.058492, 7.949203, 16.693176], [0.31, 0.17, 15.086705], [-3.058492, 7.949203, 13.2347], [0.310002, 7.949203, 16.693176], [3.678494, 0.17, 15.086705], [0.310002, 7.949203, 13.2347], [3.678496, 7.949203, 16.693176], [7.046987, 0.17, 15.086705], [3.678496, 7.949203, 13.2347]]}, "relaxed": {"symbols": ["S", "Pt", "Te", "S", "Pt", "Te", "S", "Pt", "Te", "S", "Pt", "Te", "S", "Pt", "Te", "S", "Pt", "Te", "S", "Pt", "Te", "Se", "Mo", "Te", "Se", "Mo", "Te", "Se", "Mo", "Te", "Se", "Mo", "Te", "Se", "Mo", "Te", "Se", "Mo", "Te", "Se", "Mo", "Te", "Se", "Mo", "Te", "Se", "Mo", "Te"], "cell": [[10.105481, 0.0, 0.0], [-5.052739, 8.751604, 0.0], [0.0, 0.0, 24.021352]], "positions": [[4.329733, 0.833778, 7.000958], [6.496311, 1.251347, 8.182338], [5.054673, 2.919486, 9.589267], [3.609777, 4.58555, 7.000226], [5.774992, 5.000161, 8.180393], [4.332206, 6.66301, 9.587041], [0.722924, 2.084842, 7.002547], [2.888498, 2.501534, 8.182413], [1.4427, 4.164682, 9.584441], [2.887075, 8.335584, 7.001935], [1.8e-05, -2.7e-05, 8.186832], [8.660578, 1.66722, 9.587468], [4e-05, 5.834232, 7.0], [2.166573, 6.249588, 8.181442], [0.725416, 7.91781, 9.578657], [7.219588, 3.332819, 7.000666], [-0.722452, 3.750912, 8.183506], [-2.170787, 5.41982, 9.583245], [-3.608665, 7.083919, 7.001573], [-1.443422, 7.50233, 8.181948], [2.168007, 0.42081, 9.585624], [-1.374883, 5.030476, 17.020495], [-3.058114, 6.002122, 15.394446], [-1.369127, 5.029655, 13.522076], [1.995334, 5.031796, 17.020118], [0.310905, 6.003937, 15.399076], [1.99698, 5.037708, 13.519897], [5.36239, 5.03118, 17.018533], [3.680597, 6.005904, 15.393588], [5.364191, 5.031402, 13.511209], [0.309862, 2.114378, 17.019301], [-1.374046, 3.084867, 15.393962], [0.311637, 2.11559, 13.514094], [3.677572, 2.115491, 17.019104], [1.994054, 3.087934, 15.39331], [3.675732, 2.114075, 13.513809], [7.045816, 2.115088, 17.019134], [5.361548, 3.086945, 15.391546], [7.044114, 2.114605, 13.513867], [-3.059894, 7.948298, 17.019934], [0.310009, 0.170115, 15.393258], [-3.058497, 7.943952, 13.518415], [0.309052, 7.949789, 17.021352], [3.675684, 0.17045, 15.396565], [0.305942, 7.949043, 13.527492], [3.678505, 7.949485, 17.019627], [7.046567, 0.171044, 15.395783], [3.676401, 7.95214, 13.516254]]}}, "notes_on_the_results": {"warnings": ["One barrier is too near zero for this method to settle the type of alignment."]}, "run_times": ["r²SCAN+rVV10 relaxation of a free sheet in VASP, on 8×8 k-points (3 atoms): 341 s on 16 vCPUs (Intel Xeon).", "r²SCAN and HSE06 bands of a free sheet in VASP, on 12×12 k-points (3 atoms): 122 s on 16 vCPUs (AMD EPYC).", "r²SCAN bands of a free sheet with spin–orbit coupling in VASP, on 24×24 k-points (3 atoms): 206 s on 16 vCPUs (Intel Xeon).", "r²SCAN+rVV10 relaxation of a free sheet in VASP, on 9×9 k-points (3 atoms): 276 s on 16 vCPUs (Intel Xeon).", "r²SCAN and HSE06 bands of a free sheet in VASP, on 18×18 k-points (3 atoms): 312 s on 16 vCPUs (Intel Xeon).", "r²SCAN bands of a free sheet with spin–orbit coupling in VASP, on 36×36 k-points (3 atoms): 416 s on 16 vCPUs (Intel Xeon).", "r²SCAN+rVV10 search for the stack's spacing in VASP, on 2×2 k-points (48 atoms): 1,804 s on 16 vCPUs (Intel Xeon).", "r²SCAN+rVV10 relaxation of the stack in VASP, on 2×2 k-points (48 atoms): 1,081 s on 16 vCPUs (Intel Xeon).", "r²SCAN+rVV10 energy and dipole of the stack in VASP, on 2×2 k-points (48 atoms): 738 s on 16 vCPUs (AMD EPYC).", "r²SCAN+rVV10 energy and dipole of the stack's lower sheet in VASP, on 2×2 k-points (21 atoms): 296 s on 16 vCPUs (Intel Xeon).", "r²SCAN+rVV10 energy and dipole of the stack's upper sheet in VASP, on 2×2 k-points (27 atoms): 434 s on 16 vCPUs (Intel Xeon)."]}